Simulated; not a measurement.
{"formula": "YN", "space_group": "Fm-3m", "property": "surface energy and band edges", "of": {"face": "(2 1 0)", "termination": "YN, with YN at 1.10 Å beneath it as cut"}, "method": {"name": "r²SCAN on a slab, with HSE06 for the band edges that are marked so", "program": "dft", "known_error": "In our tests on ten faces, ionisation energies were on average 0.4 eV off in HSE06 and 0.8 in r²SCAN, and up to 1.1 and 1.7 too low (MgO), and seven faces' affinities 0.3 and 0.4 eV off on average, and up to 0.9 and 1.2; the surface energy is untested."}, "notes": ["The cut breaks 22.4 Y–N (2.45 Å) bonds per nm², for the two new faces together.", "The slab is bare and stoichiometric. A learned potential (PET-OMat) chose its cut and starting positions, from which r²SCAN relaxed it, with its middle held. A reconstruction may have been missed."], "values": {"surface_energy_J_per_m2": 1.72, "ionisation_energy_eV": 3.36, "electron_affinity_eV": 2.77, "ionisation_energy_hse06_eV": 3.69, "electron_affinity_hse06_eV": 2.59, "gap_at_face_eV": 0.58, "tensile_surface_stress_averaged_over_directions_N_per_m": 0.6, "outer_atoms_move_out_from_slab_middle_A": {"Y": -0.11, "N": -0.17}}, "structure": {"cell": {"a": 4.896}, "sites": [["Y", "4a", 0, 0, 0], ["N", "4b", 0.5, 0.5, 0.5]], "relaxed_in": "r²SCAN", "starting_structure": "a measured one from the Crystallography Open Database", "slab": {"atoms": 38, "thickness_A": 20.8, "surface_cell": {"a": 4.9, "b": 6.0, "gamma": 114.1}}}, "ground_state": {"method": "r²SCAN", "program": "dft", "energy_above_hull_meV_per_atom": 0, "magnetic_order": "none"}, "notes_on_the_results": {"notes": ["The remaining notes are on the crystal's structure and ground state.", "At its size, the gap in r²SCAN is typically 20 to 40% too narrow, by our tests, and can be under half the real one."]}, "run_times": {"this_property": ["The learned potential PET-OMat, screening and relaxations of candidate slabs, 3 runs (at most 128 atoms): from 24 s (1 face) to 37 s (7 faces) on 16 vCPUs (AMD EPYC), summing to 91 s.", "r²SCAN relaxation in a fixed cell (12 atoms, 49 k-points, cell with vacuum, 4 steps): 15 s on 4 vCPUs (AMD EPYC).", "r²SCAN relaxation in a fixed cell, 7 runs (cell with vacuum): from 8 s (18 atoms, 49 k-points, 3 steps) to 85 s (36 atoms, 20 k-points, 5 steps) on 16 vCPUs, summing to 5.3 min.", "r²SCAN single point, 12 runs: from 2 s (2 atoms, 1,134 k-points) to 36 s (24 atoms, 54 k-points, cell with vacuum) on 4 vCPUs (AMD EPYC), summing to 2.7 min.", "r²SCAN single point, 4 runs (cell with vacuum): from 11 s (28 atoms, 36 k-points) to 25 s (48 atoms, 30 k-points) on 16 vCPUs (AMD EPYC), summing to 75 s.", "r²SCAN single point with band energies, 4 runs (cell with vacuum): from 11 s (18 atoms, 81 k-points, bands at 28 k-points) to 57 s (48 atoms, 30 k-points, bands at 22 k-points) on 16 vCPUs, summing to 2.1 min.", "r²SCAN single point with band energies, 2 runs (2 atoms, bands at 1 k-point): 1 s (8×8×8 k-mesh) and 1 s (9×9×9 k-mesh) on 4 vCPUs (AMD EPYC).", "HSE06 single point, 5 runs: from 3 s (2 atoms, 8×8×8 k-mesh) to 10 min (36 atoms, 12 k-points, cell with vacuum) on 16 vCPUs, summing to 17 min.", "Together these used 7.4 vCPU-hours.", "These runs were for 4 cuts of its faces together."]}}